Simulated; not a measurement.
{"film": "amorphous InGaZnO₄", "atoms_in_a_cell": {"In": 24, "Ga": 24, "Zn": 24, "O": 96}, "method": "Plane-wave PAW calculations in our DFT code, on periodic amorphous cells of about 72 metal atoms, which a learned potential quenched and r²SCAN relaxed. The other methods are single points there, and the nuclei are at rest. DD-PBE0 has 1/ε∞ of exact exchange, and HISS is a double range-separated hybrid. DD-RSH-CAM has Thomas and Fermi's range here, counting the d shells, which isn't fitted to ε(q) as the published method's is. In the gaps that share is 0.276 and that range 1.28 Å⁻¹, while for ε∞ DD-PBE0's share is 1.11 over r²SCAN's ε∞ of the cell. The structures are from the one k-point (¼, ¼, ¼), and the levels and masses from a 2×2×2 mesh that includes Γ. Permittivities are by perturbation theory, with the field on a shifted 2×2×2 mesh. The middle of the smooth cutoff is at 540 eV, or 510 in the hybrids and 570 in TASK, and the ageing's trials were at 330.", "film's_making": "The film is modelled by 8 cubic, periodic and stoichiometric cells of 168 atoms, with no surface and no hydrogen of their own. A learned potential cooled each from a melt, at 10 K/ps from 1,900 to 700 K, at no pressure. r²SCAN relaxed the cells to zero pressure, though a cube keeps a shear stress of about 1 GPa, and aged them: it put a vacancy (neutral, and +2) or a proton at each O, or a hydride beside each metal atom, relaxed, undid that and relaxed again, and kept any form that was over 0.04 eV lower with no O–O or metal–metal bond. A wider search can still find lower ones. A sputtered or ALD film isn't made so, and its structure may differ.", "definitions": "The gap is from the highest filled level to the lowest empty one. The former is a localised tail state, so it isn't a Tauc gap. An edge's zero is the electrostatic potential within 0.5 Å of the O nuclei, less the free atom's, as a mean. It depends on the PAW datasets, so only changes between films in one method mean anything. Those aren't band offsets, since the zero moves with O's neighbours, as a core level does. The mass is the mean of three at the conduction band's minimum, with no carriers. The ions' part is harmonic and at fixed strain, and one soft mode can raise it greatly, so a film's is its cells' median. A metal atom is bonded to each O within 2.65 Å for In, 2.4 for Ga and 2.5 for Zn. The number of atoms that a state is spread over is the inverse of the sum of their shares' squares. Bragg strength is the mean of the three largest |⟨exp(ik·r)⟩|², and crystal-like atoms are counted by Steinhardt's q₆, each for the more ordered of the cations and the anions. A cell that passed 0.35 or 25% was dropped.", "known_errors": "In one cell of InGaZnO₄, Γ alone gave gaps within 0.05 eV (1.1%) of this mesh's in r²SCAN, TASK, HSE06, PBE0, DD-RSH-CAM and G₀W₀, and finer meshes raised r²SCAN's ε∞ by 0.4%. G₀W₀'s gap there, at Γ, was 21% wider from HSE06 than from r²SCAN. Before any ageing, eight cells of InGaZnO₄ that were three times as large had mean gaps at Γ 11 ± 4% narrower in r²SCAN and 7 ± 2% in HSE06 than eight of this size (with standard errors). So the gap isn't converged in size, probably since a larger cell holds a deeper tail state. In r²SCAN those cells were 1.3 ± 0.8% denser, and their mean bonds 0.1 to 0.2% longer. For ten cells drawn at random across the films, r²SCAN in VASP (at 600 eV, with its own PAW datasets) gave gaps at Γ 1.2 to 2.7% narrower than our DFT code's, and pressures of 0.8 to 1.1 GPa, which our DFT code's stiffnesses turn into 0.8 to 1.2% more volume. With harder datasets, at 750 eV and Γ alone, one of them had −0.6 GPa.", "lab_check": "Against measured films, r²SCAN's densities of InGaZnO₄, In₂O₃ and Ga₂O₃ were 2.3% off and the peaks of six bond lengths 0.9% (root mean squares), within our bars of 5 and 2%. Ten measured gaps, of eight compositions from In:Ga:Zn 1:0:1 to Ga₂O₃, were compared with the nearest of ours. On average HSE06's were 21% too narrow, which misses our bar of 15%, r²SCAN's 56%, TASK's 25% and those of G₀W₀ on r²SCAN 6%, while HISS's were 8% too wide, DD-PBE0's 9% and DD-RSH-CAM's 34%. A measured gap is an extrapolated onset, which leaves out the tail states that set these. HSE06's changes with composition were off by 18% of the measured changes (0.14 eV), within our bar of 50%. With no bar set, for InGaZnO₄ and Ga₂O₃ the root of DD-PBE0's ε∞ was 3 to 5% under the refractive index at 620 to 980 nm, and that ε∞ with the ions' part was 1 and 10% over the static permittivity. The masses and edges weren't checked.", "cell": 6, "structure_in_r²SCAN": {"cube's_side_Å": 12.747, "positions_Å": ["In 8.390 2.586 4.117", "In 5.104 5.891 9.191", "In 10.886 0.868 7.287", "In 3.167 2.848 7.810", "In 8.973 9.422 2.857", "In 8.685 1.819 0.116", "In 1.515 6.863 3.103", "In 5.202 12.350 8.069", "In 0.186 3.200 0.792", "In 7.806 12.477 2.483", "In 2.305 3.455 4.513", "In 3.355 11.629 0.652", "In 10.088 11.751 4.646", "In 6.827 8.891 9.305", "In 1.818 5.711 9.060", "In 8.908 6.308 9.598", "In 12.578 2.510 9.902", "In 8.729 2.869 9.436", "In 7.056 10.173 0.160", "In 10.239 8.711 11.937", "In 0.572 7.920 6.139", "In 11.419 5.244 4.698", "In 9.490 8.184 6.077", "In 3.607 8.896 8.256", "Ga 11.938 2.146 4.063", "Ga 5.554 1.904 10.029", "Ga 12.398 9.550 3.088", "Ga 10.007 11.509 0.557", "Ga 8.003 5.898 4.172", "Ga 0.208 3.828 7.003", "Ga 5.476 10.661 3.328", "Ga 4.463 6.441 3.688", "Ga 6.655 0.220 5.407", "Ga 10.354 6.951 2.116", "Ga 2.065 11.190 10.140", "Ga 7.310 5.704 7.079", "Ga 3.223 0.337 5.410", "Ga 10.545 4.460 11.484", "Ga 2.230 6.125 12.645", "Ga 11.579 5.974 8.497", "Ga 5.471 6.899 12.163", "Ga 8.605 11.322 7.724", "Ga 5.744 8.227 5.849", "Ga 2.197 1.132 2.356", "Ga 5.179 11.428 10.859", "Ga 11.249 11.527 10.053", "Ga 1.049 0.601 7.992", "Ga 6.937 4.346 11.606", "Zn 0.139 0.075 12.337", "Zn 10.127 3.988 2.041", "Zn 6.984 7.135 1.676", "Zn 8.076 12.263 10.674", "Zn 3.703 4.021 11.233", "Zn 3.898 8.724 1.297", "Zn 0.657 9.770 12.552", "Zn 0.268 8.553 9.730", "Zn 9.635 3.839 6.641", "Zn 12.447 12.203 2.157", "Zn 5.850 3.598 5.846", "Zn 5.094 2.049 0.492", "Zn 3.389 4.041 1.766", "Zn 2.529 1.307 11.059", "Zn 3.165 8.358 11.227", "Zn 11.719 10.512 7.147", "Zn 2.976 9.643 4.153", "Zn 5.094 1.589 3.243", "Zn 6.733 4.266 1.777", "Zn 0.417 12.348 4.916", "Zn 3.746 5.535 6.572", "Zn 12.276 6.594 12.440", "Zn 1.860 10.903 6.831", "Zn 9.981 8.972 8.932", "O 8.846 8.291 10.419", "O 8.384 0.302 4.590", "O 4.290 2.156 11.413", "O 9.391 11.732 9.343", "O 2.237 11.917 8.458", "O 6.100 0.130 10.084", "O 10.935 8.473 2.958", "O 0.273 3.435 5.005", "O 6.942 10.447 10.766", "O 0.187 12.008 6.830", "O 2.365 11.498 5.003", "O 0.717 1.906 11.852", "O 3.937 3.630 5.811", "O 9.932 3.473 0.223", "O 0.474 11.334 11.105", "O 6.684 3.300 9.946", "O 5.070 7.887 10.520", "O 0.523 6.285 4.861", "O 3.442 7.812 2.987", "O 1.960 6.718 10.925", "O 3.022 5.196 3.390", "O 0.329 7.173 8.267", "O 10.268 3.319 4.782", "O 9.675 6.376 4.988", "O 8.645 4.778 8.050", "O 8.560 7.286 2.714", "O 12.353 8.387 11.562", "O 8.256 12.281 0.261", "O 6.779 5.746 0.308", "O 5.100 9.549 4.722", "O 1.798 1.827 9.312", "O 4.463 6.906 5.453", "O 6.188 6.090 3.199", "O 4.754 1.651 8.388", "O 2.626 4.345 0.018", "O 11.604 2.716 2.348", "O 0.594 0.835 3.431", "O 4.859 12.645 6.052", "O 3.882 10.461 2.416", "O 9.295 2.124 7.556", "O 10.539 10.824 11.624", "O 12.549 2.130 7.599", "O 11.290 0.106 0.682", "O 1.114 8.816 3.958", "O 1.790 2.963 2.211", "O 10.149 11.684 6.773", "O 10.683 3.132 10.189", "O 3.446 4.320 9.365", "O 5.091 3.268 2.171", "O 2.661 9.643 12.669", "O 8.623 4.752 10.970", "O 8.587 1.349 10.885", "O 10.904 5.998 10.266", "O 8.410 9.482 7.825", "O 11.271 5.483 2.635", "O 0.134 4.484 8.980", "O 5.622 4.952 7.365", "O 12.002 11.126 3.950", "O 3.978 0.821 1.504", "O 6.799 2.952 0.083", "O 11.660 9.947 9.050", "O 11.542 8.935 6.121", "O 7.133 12.235 7.123", "O 10.139 7.230 7.983", "O 3.803 7.019 0.228", "O 4.619 10.688 9.219", "O 2.146 9.346 9.761", "O 8.191 1.721 2.176", "O 7.584 4.530 5.499", "O 5.991 8.375 0.576", "O 5.536 8.851 7.552", "O 5.297 5.241 11.157", "O 10.421 6.938 0.297", "O 7.036 10.381 2.370", "O 12.315 4.659 12.224", "O 7.014 6.795 8.781", "O 3.446 6.791 8.205", "O 9.059 9.630 0.681", "O 8.981 9.858 4.877", "O 11.967 0.310 9.234", "O 2.218 1.320 6.605", "O 9.673 11.470 2.518", "O 2.254 9.069 6.636", "O 11.275 0.788 5.139", "O 11.436 4.916 6.864", "O 5.303 11.310 12.679", "O 5.924 12.466 3.607", "O 12.576 10.291 1.426", "O 8.343 4.422 2.893", "O 7.351 7.227 5.830", "O 0.989 6.696 1.118", "O 3.235 1.519 3.980", "O 6.423 2.046 4.837", "O 3.241 12.186 11.196", "O 1.528 12.620 1.114", "O 1.924 4.536 7.038"], "greatest_shear_stress_from_being_held_cubic_GPa": 0.5}, "network_in_r²SCAN": {"percent_of_atoms_by_their_number_of_bonds": {"In": {"4": 4, "5": 29, "6": 67}, "Ga": {"4": 42, "5": 50, "6": 8}, "Zn": {"4": 58, "5": 42}, "O": {"3": 35, "4": 61, "5": 3}}, "bonds'_quartiles_Å": {"In–O": [2.115, 2.163, 2.232], "Ga–O": [1.849, 1.891, 1.967], "Zn–O": [1.96, 1.998, 2.077]}, "percent_of_linked_polyhedra_that_share": {"a corner": 75, "an edge": 25, "a face": 1}, "radius_of_a_cell's_widest_void_to_the_nuclei_Å": 2.4, "Bragg_strength": 0.15, "percent_of_crystal-like_atoms": 2, "mean_Bader_charges_e": {"In": 1.95, "Ga": 1.95, "Zn": 1.31, "O": -1.3}}, "edge_states_in_HSE06": {"highest_filled": {"atoms_that_it_is_spread_over": 4, "percent_on": {"In": 2, "Ga": 1, "Zn": 4, "O": 92}}, "lowest_empty": {"atoms_that_it_is_spread_over": 146, "percent_on": {"In": 23, "Ga": 12, "Zn": 14, "O": 50}}}, "warnings_on_these_values": ["permittivities: soft_polar_mode"], "values": {"gap, in eV": {"r²SCAN": 1.39, "TASK": 2.35, "HSE06": 2.47, "HISS": 3.43, "DD-PBE0": 3.43, "DD-RSH-CAM": 4.2, "G₀W₀ on r²SCAN": 2.82}, "valence edge against a reference at the O atoms, in eV": {"r²SCAN": -10.17, "TASK": -10.68, "HSE06": -10.97, "HISS": -12.01, "DD-PBE0": -11.57, "DD-RSH-CAM": -12.36}, "conduction edge against a reference at the O atoms, in eV": {"r²SCAN": -8.78, "TASK": -8.33, "HSE06": -8.49, "HISS": -8.58, "DD-PBE0": -8.14, "DD-RSH-CAM": -8.16}, "electron's effective mass, in m₀": {"r²SCAN": 0.228, "TASK": 0.282, "HSE06": 0.252}, "optical permittivity ε∞": {"r²SCAN": 4.12, "DD-PBE0": 3.73}, "ions' part of the static permittivity": {"r²SCAN": 9.6}, "density, in g/cm³": {"r²SCAN": 6.04}, "mean In–O bond, in Å": {"r²SCAN": 2.188}, "mean Ga–O bond, in Å": {"r²SCAN": 1.92}, "mean Zn–O bond, in Å": {"r²SCAN": 2.03}, "mean number of bonds of In": {"r²SCAN": 5.62}, "mean number of bonds of Ga": {"r²SCAN": 4.67}, "mean number of bonds of Zn": {"r²SCAN": 4.42}, "mean number of bonds of O": {"r²SCAN": 3.68}}, "ageing_in_r²SCAN": {"trials": 446, "of_which_lowered_the_cell": 1, "lower_forms_taken": 1, "each_cell's_fall_in_energy_eV": [0.1], "like_trials_afterwards_at_random_sites": 24, "falls_of_over_0.04_eV_in_those": []}, "note_on_the_runs": "A run of the ageing, or of its test, holds dozens to hundreds of relaxations, of which only the longest gives the steps and atoms below. A figure in a warning there is one run's.", "run_times": ["anneals by molecular dynamics, and relaxations with a learned potential, and not DFT, 7 runs (168 atoms): 95 to 1,214 s each on one shared H100.", "r²SCAN relaxation of the atoms and the volume, in our DFT code, 2 runs (168 atoms): 8 to 9 s each on one H200.", "r²SCAN relaxations that age the cell, in our DFT code, 2 runs (167 to 169 atoms): 324 to 1,215 s each on one H200.", "permittivities by perturbation theory, in r²SCAN and then DD-PBE0, in our DFT code (168 atoms): 166 s on one H200.", "single points in r²SCAN, TASK, HSE06, HISS, DD-PBE0, DD-RSH-CAM, with the search for lower states, in our DFT code (168 atoms): 182 s on one H200.", "G₀W₀ on r²SCAN, in our DFT code (168 atoms): 41 s on one H200.", "effective masses by perturbation theory, in r²SCAN, TASK and HSE06, in our DFT code (168 atoms): 26 s on one H200.", "r²SCAN relaxations that test the cell's ageing, in our DFT code (167 atoms): 103 s on one H200."]}